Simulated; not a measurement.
{"material": "amorphous Ta₅₀Ti₃₂Bi₁₈ oxide", "nominal_atomic_percent": {"Bi": 5.7, "O": 68.35, "Ta": 15.82, "Ti": 10.13}, "how_its_cells_were_made": "The learned potential PET-MAD-S 1.6 cooled 6 melts of about 100 atoms (starting temperature 3800 to 4300 K) at 84 to 95 K/ps, with its pressure corrected to DFT's, to 45% of their starting temperature, and then to 300 K in a few ps. VASP, in r²SCAN+rVV10 without spin, then relaxed each glass's atoms and volume at 0 K. Springs kept the hot anions from pairing. So fast a quench leaves more disorder than a real glass has, and the composition may really crystallise or unmix.", "cell": "Number 6 of 6. One cell's values scatter about the glass's.", "atoms_in_the_cell": {"Bi": 6, "O": 69, "Ta": 16, "Ti": 10}, "structure": {"method": "A learned potential's quench, last relaxed in r²SCAN+rVV10 by our DFT code.", "cubic_cell_side_angstrom": 11.074, "positions_angstrom": {"Bi": [[3.65, 10.02, 9.35], [8.85, 1.32, 7.99], [10.71, 6.44, 6.58], [7.2, 4.05, 1.08], [4.4, 1.94, 7.58], [0.56, 7.83, 3.01]], "O": [[4.3, 3.68, 9.44], [7.51, 10.12, 10.85], [10.46, 10.77, 8.01], [7.08, 3.92, 9.92], [0.17, 3.52, 4.16], [4.34, 6.56, 8.94], [10.35, 10.25, 10.71], [9.64, 0.98, 3.91], [1.58, 5.22, 10.23], [10.89, 2.12, 8.52], [1.54, 10.09, 1.52], [8.82, 5.23, 0.09], [1.95, 6.2, 2.85], [5.7, 3.79, 5.69], [8.07, 10.46, 5.81], [8.4, 3.51, 7.81], [8.61, 1.39, 10.06], [6.31, 2.75, 3.2], [10.58, 1.28, 1.04], [3.51, 6.74, 0.73], [7.74, 8.48, 4.03], [8.96, 10.12, 2.11], [3.16, 0.06, 7.43], [1.5, 11.07, 9.53], [6.03, 8.08, 0.45], [7.63, 1.31, 1.6], [2.0, 2.59, 7.53], [7.8, 5.49, 4.86], [4.17, 6.42, 5.96], [9.08, 3.27, 2.62], [5.6, 9.17, 8.9], [3.99, 1.75, 2.92], [3.01, 2.78, 5.22], [2.11, 5.25, 7.84], [1.18, 10.34, 6.3], [4.52, 7.34, 3.16], [0.42, 1.53, 5.89], [6.23, 0.58, 7.46], [9.39, 7.19, 2.03], [10.92, 7.92, 8.25], [10.34, 4.88, 9.26], [0.59, 6.93, 0.8], [1.81, 2.75, 10.03], [2.25, 8.03, 4.82], [10.58, 9.75, 4.38], [8.27, 9.13, 8.42], [2.46, 10.63, 4.2], [0.01, 4.22, 6.93], [4.15, 4.74, 3.58], [7.01, 0.31, 3.81], [5.56, 5.33, 0.34], [5.3, 2.14, 0.67], [6.31, 4.96, 7.77], [4.57, 10.69, 1.92], [10.11, 6.79, 4.37], [1.13, 1.31, 3.14], [5.1, 1.3, 5.27], [4.19, 1.04, 9.6], [8.71, 5.9, 7.28], [2.48, 1.15, 0.79], [2.84, 8.45, 7.5], [4.8, 9.63, 5.68], [6.94, 6.08, 2.35], [1.88, 5.3, 5.24], [9.17, 7.92, 10.4], [0.62, 4.04, 1.5], [3.24, 3.96, 0.98], [8.07, 2.74, 5.36], [7.14, 6.56, 9.49]], "Ta": [[8.76, 0.23, 0.46], [5.46, 5.16, 9.49], [4.61, 3.08, 4.26], [8.77, 10.2, 3.96], [2.86, 9.49, 5.83], [0.97, 3.98, 8.82], [1.04, 0.74, 7.77], [8.26, 6.79, 3.55], [2.09, 5.52, 0.93], [1.31, 3.6, 5.64], [8.45, 5.05, 9.08], [7.04, 8.53, 9.83], [7.42, 4.34, 6.29], [10.94, 2.72, 2.46], [6.19, 10.93, 5.75], [3.5, 2.49, 10.89]], "Ti": [[5.69, 1.11, 2.08], [0.81, 0.09, 0.27], [8.08, 2.07, 3.69], [3.27, 6.62, 7.47], [9.98, 9.18, 9.0], [3.4, 6.35, 4.21], [0.57, 0.26, 4.61], [2.91, 0.2, 2.43], [9.9, 6.69, 0.37], [5.23, 6.89, 1.49]]}}, "density": {"method": "The volume that VASP's r²SCAN+rVV10 gave after the learned potential's quench.", "known_error": "It was 4% from the measured density (root mean square) in 45 oxide glasses and dense films.", "g_per_cm3": 7.01}, "thermal_conductivity": {"method": "Calculated by the harmonic theory of Allen and Feldman, in r²SCAN+rVV10 without spin, by our plane-wave PAW DFT code. That relaxed the cell's atoms again at its volume, to 0.003 eV/Å, and found its force constants by perturbation theory, at 500 eV and Γ. They were interpolated to 4×4×4 wavevectors, with the long-ranged forces of the Born charges. A mode's diffusivity sums its couplings to the others by the heat flux, and we gave that sum's delta function a Gaussian's standard deviation of 1.1 meV, which is four spacings of the lower half of the modes. The modes have Bose–Einstein statistics, and the structure is frozen at every temperature. Anharmonicity, the long free paths of sound waves, any electrons' heat and a film's interfaces are left out.", "known_error": "It usually reads low, and it failed its check on films. For about 55 bulk oxide glasses at room temperature, it gave a median 0.8 of the measured value, and 0.65 to 1.1 for eight in ten. About a quarter of those were measured as diffusivities, which we multiplied by our own heat capacities. For 19 oxide and nitride films the median was 0.8 too, but that range was 0.5 to 1.6, and it predicted the changes between one laboratory's films no better than assuming none. In–Zn and In–Ga–Zn oxides read 0.45 to 0.75, and no oxide of Hf or Zr could be checked. Other temperatures are nearly unchecked, and the cold values can be much lower still, as Si₃N₄'s was at 100 K.", "at_300_k_w_per_m_k": 0.722, "along_x_y_and_z_at_300_k_w_per_m_k": [0.737, 0.622, 0.809], "by_temperature_w_per_m_k": {"100 K": 0.348, "150 K": 0.486, "200 K": 0.59, "250 K": 0.667, "300 K": 0.722, "400 K": 0.794, "500 K": 0.835, "600 K": 0.861}}, "dielectric_response": {"method": "Perturbation theory in r²SCAN+rVV10 by our DFT code, on a shifted 2×2×2 mesh, with the ions' part from the harmonic modes at Γ. One soft mode can dominate that part in a cell.", "known_error": "These weren't themselves checked against measurements. In 356 oxide cells both constants were a median 2% above those of a method in VASP, whose static constant erred by about 25% against measured oxides. That one was 1.6 to 1.8 times too high for five of nine films with much La or Zr, and only 0.4 to 0.6 of the four highest measured constants, those of Nb₂O₅, SrTa₂O₆, LaLuO₃ and a bismuth borate.", "electronic_dielectric_constant": 4.9, "static_dielectric_constant": 25.5, "mean_born_charges_e": {"Bi": 4.52, "O": -2.64, "Ta": 6.56, "Ti": 4.99}}, "run_times": ["r²SCAN+rVV10 relaxation, perturbation theory with a field and Allen–Feldman sums in our DFT code (101 atoms): 579 s on 16 vCPUs (AMD EPYC)."]}